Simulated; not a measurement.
{"formula": "Ba13Sn8Si6As22", "space_group": "I-42m", "property": "point defect", "of": {"defect": "As vacancy", "site": ["As", "8i", 0.1695, 0.1695, 0.9738]}, "method": {"name": "DD-RSH-CAM supercell at one k-point, with the atoms held where r²SCAN+rVV10 left them after a search in PBEsol, and corrected for its size", "program": "VASP 6.6.1, with our DFT code for the band gap and the permittivities, and pydefect 0.10.1 for the correction", "known_error": "Seven anion vacancies' levels were 0.2 eV from measured ones on average."}, "notes": ["Charges from +3 to −1 were calculated, in a supercell of 49 atoms whose images lie 12.3 Å apart. There, at one mean-value k-point, away from Γ, VASP relaxed 15 defect structures with PBEsol, and then, with r²SCAN+rVV10, the best at each charge that the defect held. A relaxation stops, often at its first step in the second functional, once it is predicted to gain under 4 meV more in the first or 8 meV in the second, and that gain is counted. One that runs out of steps may have up to 50 meV left. The size correction (after Kumagai and Oba) uses a static permittivity taken as 20 to 23 by axis. In our DFT code's perturbation theory with r²SCAN a polar vibration is too near zero in frequency to fix the permittivity, and that vibration is taken as real and very soft. Of three sites it is on the one that is lowest at a charge of +3, by 0.32 and 0.33 eV in PBEsol. Its other charges were started only there, and on another site its levels may differ. Of the five sites that As has, only three were calculated.", "Only the nearest neighbours are listed, so longer bonds may be left out."], "caution": "The crystal's structure or ground state is in some doubt; see the notes after the results.", "values": {"host_band_gap_eV": 1.18, "stable_charges": [1, -1], "further_charges_may_be_stable": true, "transition_levels": [{"charges": "+1/-1", "above_valence_band_eV": 0.89, "below_conduction_band_eV": 0.28}]}, "structure": {"cell": {"a": 14.488, "c": 13.624}, "sites": [["Ba", "2a", 0, 0, 0], ["Ba", "8i", 0.1675, 0.1675, 0.326], ["Ba", "16j", 0.1255, 0.367, 0.5844], ["Sn", "16j", 0.0497, 0.2279, 0.8334], ["Si", "4d", 0, 0.5, 0.25], ["Si", "8i", 0.0846, 0.0846, 0.5994], ["As", "4e", 0, 0, 0.2844], ["As", "8g", 0.1868, 0, 0.5], ["As", "8i", 0.1695, 0.1695, 0.9738], ["As", "8i", 0.1791, 0.1791, 0.6981], ["As", "16j", 0.0922, 0.3982, 0.3444]], "relaxed_in": "r²SCAN+rVV10", "starting_structure": "a measured one from the Crystallography Open Database"}, "ground_state": {"method": "r²SCAN+rVV10", "program": "our DFT code", "energy_above_hull_meV_per_atom": 0, "magnetic_order": "none"}, "notes_on_the_results": {"notes": ["VASP then ran DD-RSH-CAM on three of the defect's structures and on the perfect cell, with the atoms held. Those are the states that were stable in r²SCAN or might become so, and the hybrid hasn't tested any other charge. The valence-band top is the perfect cell's highest level, moved by r²SCAN's step from its k-point to the true top, and the gap of 1.2 eV is DD-RSH-CAM's by our DFT code. These values leave out spin–orbit coupling, which narrows the ground state's gap by 0.02 eV. DD-RSH-CAM's share of exact exchange falls from 100% at short range to 9% at long range, which is the inverse of the crystal's electronic permittivity, and is half way between at 0.4 Å.", "As the Fermi level rises through the gap, the defect's charge goes from +1 to −1. (+1/−1) lies 0.89 eV above the valence-band top and 0.28 eV below the conduction-band bottom. It takes more than one electron at once, but there the charge 0 lies 0.02 eV higher, so near that a negative U isn't shown.", "Counting from the valence-band top, the study from r²SCAN+rVV10's energies, in HSE06's gap of 1.2 eV, has (+1/−1) at 0.84 eV. That puts (+1/−1) 0.34 eV below HSE06's conduction-band bottom.", "At a charge of +1, its 2 nearest Sn (at first 2.72 Å away) move about 0.3 Å inwards. At a charge of −1, one Sn atom nearby moves 1.5 Å towards the site, and then has 2 As at 2.73 to 3.17 Å and 1 Sn at 2.95 Å.", "The remaining notes are on the crystal's structure and ground state.", "At its size, the gap in r²SCAN+rVV10 is typically 20 to 40% too narrow, by our tests, and can be under half the real one."]}, "run_times": {"this_property": ["Our DFT code, r²SCAN DFPT permittivity and Born charges with their ground state (49 atoms, 3×3×3 k-mesh, further k-points of its own for the field's response): 2.4 min on 16 vCPUs (Intel Xeon).", "Our DFT code, RPA@r²SCAN dielectric matrix at one q-point with its ground state (49 atoms, 1 k-point, 5,965 empty bands, 100 eV screening cutoff): 12 min on 16 vCPUs (Intel Xeon).", "Our DFT code, DD-RSH-CAM single point (49 atoms, 4 k-points): 6.7 min on 32 vCPUs (AMD EPYC).", "Our DFT code, DD-RSH-CAM's screened stand-in single point with band energies (49 atoms, 4 k-points, bands at 1 k-point): 8.2 min on 32 vCPUs (AMD EPYC).", "Our DFT code, r²SCAN single point (49 atoms, 2×2×2 k-mesh): 42 s on 4 vCPUs (AMD EPYC).", "Our DFT code, r²SCAN single point (49 atoms, 3×3×3 k-mesh): 23 s on 16 vCPUs (AMD EPYC).", "Our DFT code, r²SCAN single point with band energies, 4 runs (49 atoms): from 41 s (3×3×3 k-mesh, bands at 4 k-points) to 87 s (2×2×2 k-mesh, bands at 30 k-points) on 16 vCPUs, summing to 4.3 min.", "Our DFT code, HSE06 single point with band energies (49 atoms, 4 k-points, bands at 1 k-point): 15 min on 32 vCPUs (Intel Xeon).", "Our DFT code, r²SCAN DFPT Γ-point phonons, permittivity and Born charges with their ground state (49 atoms, 3×3×3 k-mesh, further k-points of its own for the field's response): 40 min on 16 vCPUs (Intel Xeon).", "Our DFT code, r²SCAN DFPT Γ-point phonons with their ground state (49 atoms, 4×4×4 k-mesh): 44 min on 16 vCPUs (Intel Xeon).", "pydefect, finite-size charge corrections, 16 runs: 2 to 3 s each on 4 vCPUs (AMD EPYC), summing to 33 s.", "Its runs, timed or not, include those on the perfect crystal, and the semilocal search for the defect's structures."]}}